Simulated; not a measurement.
{"formula": "C13H14MnNO3", "space_group": "C2", "property": "magnetic ground state among collinear orders", "method": {"name": "r²SCAN+rVV10", "program": "dft", "known_error": "On insulators without a U in our tests, it told rightly whether a magnet has a net moment or is an antiferromagnet in 124 of 135, missed measured ordered moments by 0.4 μB on average, and gave an order to 9 of 22 that really have none. Its competing phases and elements may have used any of our builds. Put on one zero, their energies agreed within 0.13 meV per atom in nine of ten, but about one magnetic run in fifty ended in another state."}, "notes": ["In a crystal of molecules, the gap in r²SCAN+rVV10 was typically 35 to 45% narrower than by G₀W₀ in our tests."], "values": {"magnetic_order": "none", "kind_of_order_is_decided_in_this_method": true, "net_moment_μB_per_formula_unit": 0.0}, "structure": {"cell": {"a": 13.1, "b": 7.367, "c": 12.888, "beta": 111.41}, "sites": [["N", "4c", 0.1044, 0.0019, 0.3379], ["H", "4c", 0.0271, 0.5534, 0.1459], ["H", "4c", 0.0203, 0.3245, 0.3768], ["H", "4c", 0.0682, 0.7916, 0.5935], ["H", "4c", 0.0742, 0.2335, 0.239], ["H", "4c", 0.0957, 0.0349, 0.1755], ["H", "4c", 0.0942, 0.1301, 0.9095], ["H", "4c", 0.1131, 0.0573, 0.6819], ["H", "4c", 0.1105, 0.3296, 0.5187], ["H", "4c", 0.1624, 0.3602, 0.4108], ["H", "4c", 0.1694, 0.781, 0.2818], ["H", "4c", 0.1709, 0.7635, 0.4193], ["H", "4c", 0.1711, 0.4207, 0.8753], ["H", "4c", 0.2206, 0.1291, 0.8104], ["H", "4c", 0.2277, 0.5681, 0.7118], ["Mn", "4c", 0.1344, 0.7995, 0.8349], ["C", "4c", 0.0167, 0.7045, 0.2919], ["C", "4c", 0.0181, 0.5846, 0.801], ["C", "4c", 0.0555, 0.0885, 0.2298], ["C", "4c", 0.0671, 0.0681, 0.8274], ["C", "4c", 0.0671, 0.709, 0.6624], ["C", "4c", 0.1017, 0.2873, 0.435], ["C", "4c", 0.1222, 0.8068, 0.3349], ["C", "4c", 0.1215, 0.0855, 0.4371], ["C", "4c", 0.1231, 0.5148, 0.8127], ["C", "4c", 0.1297, 0.8132, 0.9686], ["C", "4c", 0.1412, 0.0649, 0.772], ["C", "4c", 0.1527, 0.5921, 0.7263], ["C", "4c", 0.2235, 0.3315, 0.1064], ["O", "4c", 0.1274, 0.8157, 0.0579], ["O", "4c", 0.1292, 0.3524, 0.0663], ["O", "4c", 0.1549, 0.0006, 0.5257]], "relaxed_in": "r²SCAN+rVV10", "starting_structure": "a measured one from the Crystallography Open Database"}, "ground_state": {"method": "r²SCAN+rVV10", "program": "dft", "energy_above_hull_meV_per_atom": 229}, "notes_on_the_results": {"notes": ["No moments survive from a start with parallel spins."]}}